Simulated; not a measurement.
{"formula": "SrSbF5", "space_group": "Pbcm", "property": "Raman spectrum", "method": {"name": "harmonic modes at Γ, from force constants, Born charges and Raman tensors by perturbation theory in r²SCAN, with Placzek's formula for a powder's areas at 532 nm and 300 K, off resonance", "program": "The DFT code, with our own scripts for the modes, their symmetries and their areas", "known_error": "In our tests on 40 insulators, half of 110 measured Raman lines were met within 1.4%, and nine in ten within 7%; the line of largest area was the one that is measured strongest in 8 of 10 crystals (whose spectra we took from memory), and no efficiency was set against a measured one."}, "notes": ["Strongest means of largest area. Widths aren't calculated, and a narrow line may stand taller.", "Only a few kinds of bond are examined in naming a mode's motion, so it may also stretch others.", "The values leave out spin–orbit coupling.", "The remaining notes are on the crystal's structure and ground state.", "The gap of a halide in r²SCAN is typically 25 to 35% too narrow, by our tests."], "caution": "The crystal's structure or ground state is in some doubt; see the notes after the results.", "values": {"lines_allowed_by_symmetry": 42, "strongest_line_cm-1": 522, "strongest_line_percent_of_area": 42, "strongest_line_efficiency_1e-9_per_cm_per_sr": 50, "total_efficiency_1e-9_per_cm_per_sr": 120, "lines": [{"frequency_cm-1": 42, "symmetry": "Ag", "area_percent_of_strongest": null, "kinetic_energy_and_motion": "F 38%, Sb 36%, Sr 26%; shifts SbF₅ groups"}, {"frequency_cm-1": 44, "symmetry": "B1g", "area_percent_of_strongest": null, "kinetic_energy_and_motion": "F 52%, Sb 45%; shifts SbF₅ groups"}, {"frequency_cm-1": 59, "symmetry": "B1g", "area_percent_of_strongest": "<1", "kinetic_energy_and_motion": "Sb 41%, Sr 32%, F 27%"}, {"frequency_cm-1": 60, "symmetry": "Ag", "area_percent_of_strongest": 2, "kinetic_energy_and_motion": "Sb 54%, F 43%; shifts SbF₅ groups"}, {"frequency_cm-1": 62, "symmetry": "B2g", "area_percent_of_strongest": 1, "kinetic_energy_and_motion": "Sb 42%, Sr 29%, F 29%; shifts SbF₅ groups"}, {"frequency_cm-1": 83, "symmetry": "B3g", "area_percent_of_strongest": 2, "kinetic_energy_and_motion": "Sr 52%, F 47%"}, {"frequency_cm-1": 91, "symmetry": "B1g", "area_percent_of_strongest": "<1", "kinetic_energy_and_motion": "F 59%, Sb 29%"}, {"frequency_cm-1": 103, "symmetry": "Ag", "area_percent_of_strongest": 2, "kinetic_energy_and_motion": "F 56%, Sb 24%, Sr 21%"}, {"frequency_cm-1": 104, "symmetry": "B2g", "area_percent_of_strongest": "<1", "kinetic_energy_and_motion": "Sr 50%, F 47%"}, {"frequency_cm-1": 106, "symmetry": "B2g", "area_percent_of_strongest": 1, "kinetic_energy_and_motion": "F 68%, Sr 28%; turns SbF₅ groups"}, {"frequency_cm-1": 115, "symmetry": "B3g", "area_percent_of_strongest": 6, "kinetic_energy_and_motion": "F 90%; turns SbF₅ groups"}, {"frequency_cm-1": 125, "symmetry": "B3g", "area_percent_of_strongest": "<1", "kinetic_energy_and_motion": "Sb 67%, F 26%; shifts SbF₅ groups"}, {"frequency_cm-1": 135, "symmetry": "B2g", "area_percent_of_strongest": 9, "kinetic_energy_and_motion": "F 68%, Sr 28%; turns SbF₅ groups"}, {"frequency_cm-1": 136, "symmetry": "Ag", "area_percent_of_strongest": 3, "kinetic_energy_and_motion": "Sr 43%, F 41%, Sb 16%"}, {"frequency_cm-1": 139, "symmetry": "B3g", "area_percent_of_strongest": 2, "kinetic_energy_and_motion": "F 68%, Sr 26%"}, {"frequency_cm-1": 149, "symmetry": "B1g", "area_percent_of_strongest": "<1", "kinetic_energy_and_motion": "Sr 59%, F 30%"}, {"frequency_cm-1": 156, "symmetry": "B1g", "area_percent_of_strongest": "<1", "kinetic_energy_and_motion": "Sr 51%, F 42%"}, {"frequency_cm-1": 169, "symmetry": "B2g", "area_percent_of_strongest": "<1", "kinetic_energy_and_motion": "Sr 47%, F 42%"}, {"frequency_cm-1": 178, "symmetry": "B1g", "area_percent_of_strongest": 2, "kinetic_energy_and_motion": "F 64%, Sr 28%"}, {"frequency_cm-1": 184, "symmetry": "Ag", "area_percent_of_strongest": "<1", "kinetic_energy_and_motion": "F 78%, Sb 17%; bends SbF₅ groups"}, {"frequency_cm-1": 215, "symmetry": "B2g", "area_percent_of_strongest": "<1", "kinetic_energy_and_motion": "F 89%; bends SbF₅ groups"}, {"frequency_cm-1": 217, "symmetry": "B1g", "area_percent_of_strongest": "<1", "kinetic_energy_and_motion": "F 85%; bends SbF₅ groups"}, {"frequency_cm-1": 225, "symmetry": "Ag", "area_percent_of_strongest": 7, "kinetic_energy_and_motion": "F 88%; bends SbF₅ groups"}, {"frequency_cm-1": 235, "symmetry": "B3g", "area_percent_of_strongest": 1, "kinetic_energy_and_motion": "F 98%; bends SbF₅ groups"}, {"frequency_cm-1": 242, "symmetry": "B2g", "area_percent_of_strongest": 6, "kinetic_energy_and_motion": "F 92%; bends SbF₅ groups"}, {"frequency_cm-1": 249, "symmetry": "B3g", "area_percent_of_strongest": 3, "kinetic_energy_and_motion": "F 97%; bends SbF₅ groups"}, {"frequency_cm-1": 282, "symmetry": "B1g", "area_percent_of_strongest": 4, "kinetic_energy_and_motion": "F 79%, Sb 15%; bends SbF₅ groups"}, {"frequency_cm-1": 287, "symmetry": "Ag", "area_percent_of_strongest": 3, "kinetic_energy_and_motion": "F 84%; bends SbF₅ groups"}, {"frequency_cm-1": 298, "symmetry": "Ag", "area_percent_of_strongest": 9, "kinetic_energy_and_motion": "F 87%; bends SbF₅ groups"}, {"frequency_cm-1": 314, "symmetry": "B2g", "area_percent_of_strongest": 2, "kinetic_energy_and_motion": "F 70%, Sb 25%"}, {"frequency_cm-1": 322, "symmetry": "B1g", "area_percent_of_strongest": 1, "kinetic_energy_and_motion": "F 83%; bends SbF₅ groups"}, {"frequency_cm-1": 350, "symmetry": "B3g", "area_percent_of_strongest": 7, "kinetic_energy_and_motion": "F 91%; bends SbF₅ groups"}, {"frequency_cm-1": 363, "symmetry": "B2g", "area_percent_of_strongest": 10, "kinetic_energy_and_motion": "F 100%"}, {"frequency_cm-1": 367, "symmetry": "B1g", "area_percent_of_strongest": "<1", "kinetic_energy_and_motion": "F 94%; stretches Sb–F antisymmetrically"}, {"frequency_cm-1": 383, "symmetry": "Ag", "area_percent_of_strongest": "<1", "kinetic_energy_and_motion": "F 95%; stretches Sb–F antisymmetrically"}, {"frequency_cm-1": 409, "symmetry": "B3g", "area_percent_of_strongest": 14, "kinetic_energy_and_motion": "F 100%; stretches Sb–F antisymmetrically"}, {"frequency_cm-1": 411, "symmetry": "B2g", "area_percent_of_strongest": 12, "kinetic_energy_and_motion": "F 96%; stretches Sb–F antisymmetrically"}, {"frequency_cm-1": 417, "symmetry": "B1g", "area_percent_of_strongest": 8, "kinetic_energy_and_motion": "F 99%; stretches Sb–F"}, {"frequency_cm-1": 437, "symmetry": "Ag", "area_percent_of_strongest": 12, "kinetic_energy_and_motion": "F 100%; stretches Sb–F"}, {"frequency_cm-1": 490, "symmetry": "B3g", "area_percent_of_strongest": 3, "kinetic_energy_and_motion": "F 83%, Sb 17%; stretches Sb–F antisymmetrically"}, {"frequency_cm-1": 522, "symmetry": "Ag", "area_percent_of_strongest": 100, "kinetic_energy_and_motion": "F 90%; stretches Sb–F"}, {"frequency_cm-1": 537, "symmetry": "B1g", "area_percent_of_strongest": 1, "kinetic_energy_and_motion": "F 87%; stretches Sb–F"}], "optical_modes_by_where_symmetry_allows_them": {"Raman": "11Ag + 12B1g + 10B2g + 9B3g", "infrared": "9B1u + 11B2u + 10B3u", "neither Raman nor infrared": "9Au"}, "mean_electronic_permittivity": 2.5}, "structure": {"cell": {"a": 4.403, "b": 8.801, "c": 11.179}, "sites": [["Sr", "4c", 0.013, 0.25, 0], ["Sb", "4d", 0.3922, 0.0541, 0.25], ["F", "4d", 0.0764, 0.2146, 0.25], ["F", "8e", 0.0897, 0.5117, 0.6129], ["F", "8e", 0.4743, 0.703, 0.1119]], "relaxed_in": "r²SCAN", "starting_structure": "a measured one from the Crystallography Open Database"}, "ground_state": {"method": "r²SCAN", "program": "dft", "energy_above_hull_meV_per_atom": 0, "magnetic_order": "none"}, "notes_on_the_results": {"notes": ["Its lines under 50 cm⁻¹ aren't counted among the strongest, in the shares or in the efficiencies. They lie close to the laser's own line, and their areas go nearly as the inverse square of an unsure frequency. As calculated, and in percent of the strongest line above 50 cm⁻¹, those areas are 9 at 42 and 4 at 44 cm⁻¹.", "In the vibration at 522 cm⁻¹, with the largest move of an atom taken as 0.1 Å, the first-order changes of length include +0.04 to +0.12 Å for Sb–F (1.98 to 2.11 Å long, and changing most at 1.98) and −0.03 to 0.00 Å for Sr–F (2.49 to 2.83 Å long, and changing most at 2.52).", "For the three strongest lines above 50 cm⁻¹, the sites with at least 15% of the kinetic energy are: F1 (57%), F3 (17%) and F2 (16%) in the Ag line at 522 cm⁻¹; F2 (52%) and F3 (48%) in the B3g line at 409 cm⁻¹; F3 (35%), F1 (32%) and F2 (32%) in the Ag line at 437 cm⁻¹. An element's sites are numbered in the structure's order.", "A separate calculation of its harmonic spectrum, by frozen waves, found no imaginary mode at its own wavevectors.", "The remaining notes are on the crystal's structure and ground state.", "Learned potentials relaxed some other structures of this formula and put them higher, and DFT didn't calculate them, so one may still be lower."]}, "run_times": {"this_property": ["r²SCAN DFPT Γ-point phonons, permittivity and Born charges with their ground state (28 atoms, 24 k-points, further k-points of its own for the field's response): 72 s on 16 vCPUs (AMD EPYC).", "r²SCAN DFPT Raman tensors and χ⁽²⁾ with their ground state (28 atoms, 16 k-points, 30-point k-mesh for the density and further k-points of its own for the field's response): 68 s on 16 vCPUs (AMD EPYC).", "Together these used 37 vCPU-minutes."]}}